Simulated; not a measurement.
{"formula": "CaCo2Zn9", "space_group": "I4_1/amd", "property": "Bader charges", "method": {"name": "r²SCAN, with Bader's analysis of the density", "program": "our DFT code", "known_error": "In our tests on over 100 crystals, our DFT code's and VASP's mean charges of an element differed by 0.01 e in the median, and by about 0.3 e at most, in perchlorates, where our DFT code's match a calculation with all the electrons."}, "notes": ["Sites are numbered by element in the order of the structure's list, and are given only where an element's atoms differ by 0.05 e or more.", "A Bader charge is not an oxidation state: in a salt it's usually smaller, and in an alloy it also counts how the atoms share the space.", "Our own script averages the atoms' charges, and gives any maximum of the density on a bond between two like atoms of a non-metal or metalloid to those atoms.", "Electrons between the atoms, as in an electride, count as an atom's unless the density has a maximum there.", "The remaining notes are on the crystal's structure and ground state.", "r²SCAN puts the magnetic metals Cr, Fe and Co too low in energy beside many of their compounds, so one that has been made can seem unstable, most of all where that element is among its competing phases.", "r²SCAN can give a metal moments that are too large, or that the real one lacks, and can choose the wrong order."], "structure": {"origin_choice": 2, "cell": {"a": 10.337, "c": 6.705}, "sites": [["Ca", "4a", 0, 0.75, 0.125], ["Co", "8d", 0, 0, 0.5], ["Zn", "4b", 0, 0.25, 0.375], ["Zn", "32i", 0.1219, 0.0435, 0.19]], "relaxed_in": "r²SCAN", "starting_structure": "a calculated one from the Alexandria database"}, "values": {"mean_charges_e": {"Ca": 1.41, "Co": -0.29, "Zn": -0.09}, "charges_of_unlike_sites_e": {"Zn1": 0.08, "Zn2": -0.11}, "mean_basin_volumes_Å3": {"Ca": 14.1, "Co": 14.2, "Zn": 15.2}}, "ground_state": {"method": "r²SCAN", "program": "our DFT code", "energy_above_hull_meV_per_atom": 53, "magnetic_order": "antiferromagnetic"}, "run_times": {"this_property": ["Our DFT code, r²SCAN single point with Bader charges (24 atoms, 256 k-points, spin-polarised): 77 s on 16 vCPUs (AMD EPYC)."]}}